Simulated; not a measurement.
{"formula": "C9H12ClCuN5O6", "space_group": "P-1", "property": "Bader charges", "method": {"name": "r²SCAN+rVV10, with Bader's analysis of the density", "program": "our DFT code", "known_error": "In our tests on over 100 crystals, our DFT code's and VASP's mean charges of an element differed by 0.01 e in the median, and by about 0.3 e at most, in perchlorates, where our DFT code's match a calculation with all the electrons."}, "notes": ["Sites are numbered by element in the order of the structure's list, and are given only where an element's atoms differ by 0.05 e or more.", "A Bader charge is not an oxidation state: in a salt it's usually smaller, and in an alloy it also counts how the atoms share the space.", "Our own script averages the atoms' charges, and gives any maximum of the density on a bond between two like atoms of a non-metal or metalloid to those atoms.", "The remaining notes are on the crystal's structure and ground state.", "Without a U, the gap in r²SCAN+rVV10 of a compound with moments on an open d shell can be several times too narrow.", "r²SCAN+rVV10 can choose the wrong magnetic order, or give one to a crystal that really has none."], "values": {"mean_charges_e": {"Cu": 1.24, "C": 0.32, "O": -0.91, "N": -0.49, "H": 0.33, "Cl": -0.24}, "charges_of_unlike_sites_e": {"C1": 1.07, "C2": 0.67, "C3": 0.01, "C4": 0.02, "C5": 0.02, "C6": -0.03, "C7": -0.02, "C8": 0.01, "C9": 1.12, "O1": -1.25, "O2": -1.17, "O3": -1.25, "O4": -0.54, "O5": -0.57, "O6": -0.65, "N1": -0.79, "N2": -0.96, "N3": -0.76, "N4": -0.8, "N5": 0.88, "H1": 0.12, "H2": 0.19, "H3": 0.64, "H4": 0.64, "H5": 0.61, "H6": 0.12, "H7": 0.07, "H8": 0.59, "H9": 0.63, "H10": 0.08, "H11": 0.13, "H12": 0.2}, "mean_basin_volumes_Å3": {"Cu": 9.6, "C": 10.0, "O": 16.2, "N": 11.0, "H": 4.2, "Cl": 29.8}}, "structure": {"cell": {"a": 6.745, "b": 6.991, "c": 15.762, "alpha": 85.49, "beta": 86.89, "gamma": 65.42}, "sites": [["Cu", "1a", 0, 0, 0], ["Cu", "1d", 0.5, 0, 0], ["C", "2i", 0.0492, 0.1445, 0.8178], ["C", "2i", 0.06, 0.214, 0.6361], ["C", "2i", 0.0643, 0.234, 0.544], ["C", "2i", 0.0607, 0.2636, 0.3683], ["C", "2i", 0.1314, 0.7086, 0.5866], ["C", "2i", 0.1276, 0.7249, 0.4985], ["C", "2i", 0.254, 0.2099, 0.4967], ["C", "2i", 0.2542, 0.2226, 0.4087], ["C", "2i", 0.3808, 0.1216, 0.8156], ["O", "2i", 0.1253, 0.6572, 0.9318], ["O", "2i", 0.2768, 0.9218, 0.0525], ["O", "2i", 0.2733, 0.3462, 0.0526], ["O", "2i", 0.42, 0.7274, 0.7455], ["O", "2i", 0.413, 0.5994, 0.286], ["O", "2i", 0.4622, 0.5191, 0.1535], ["N", "2i", 0.1198, 0.1009, 0.8959], ["N", "2i", 0.2101, 0.16, 0.7654], ["N", "2i", 0.2295, 0.1841, 0.6781], ["N", "2i", 0.3278, 0.0868, 0.8945], ["N", "2i", 0.4852, 0.4621, 0.2329], ["H", "2i", 0.0934, 0.773, 0.3333], ["H", "2i", 0.1099, 0.8344, 0.2012], ["H", "2i", 0.185, 0.542, 0.9766], ["H", "2i", 0.1407, 0.3332, 0.0752], ["H", "2i", 0.2488, 0.6345, 0.893], ["H", "2i", 0.279, 0.6749, 0.6204], ["H", "2i", 0.2749, 0.7042, 0.4615], ["H", "2i", 0.3381, 0.779, 0.0776], ["H", "2i", 0.3386, 0.3872, 0.0978], ["H", "2i", 0.4012, 0.1803, 0.53], ["H", "2i", 0.3998, 0.2035, 0.371], ["H", "2i", 0.4668, 0.8781, 0.2081], ["Cl", "2i", 0.0593, 0.2836, 0.2576]], "relaxed_in": "r²SCAN+rVV10", "starting_structure": "a measured one from the Crystallography Open Database"}, "ground_state": {"method": "r²SCAN+rVV10", "program": "our DFT code", "energy_above_hull_meV_per_atom": 378, "magnetic_order": "ferrimagnetic"}, "notes_on_the_results": {"notes": ["The remaining notes are on the crystal's structure and ground state.", "Its opposed Cu moments are equal, as in an antiferromagnet, and it counts as ferrimagnetic only because no symmetry relates their sites."]}, "run_times": {"this_property": ["Our DFT code, r²SCAN+rVV10 single point with Bader charges (68 atoms, 60 k-points, spin-polarised): 2.9 min on 16 vCPUs (AMD EPYC)."]}}